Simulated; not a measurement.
{"formula": "Y2MgNi2", "space_group": "Cmmm", "property": "plasma frequency and Fermi velocity", "method": {"name": "r²SCAN", "program": "The DFT code and BoltzTraP2 26.3.1", "known_error": "In our tests on 28 metals, its plasma frequencies missed the measured ones by 13% in the median and were mostly too high, most of all in the magnets Fe and FeSn, at 1.7 and 2.6 times the measured."}, "notes": ["BoltzTraP2 interpolated the bands from 848 irreducible k-points. The sums over the Fermi surface are at 300 K, without spin–orbit coupling. The plasma frequency is Drude's, unscreened. All electrons are taken to have one mean free path λ, which isn't calculated. Correlations that make electrons heavier are left out."], "structure": {"cell": {"a": 3.906, "b": 14.468, "c": 3.692}, "sites": [["Y", "4i", 0, 0.1416, 0], ["Mg", "2c", 0.5, 0, 0.5], ["Ni", "4j", 0, 0.2989, 0.5]], "relaxed_in": "r²SCAN", "starting_structure": "a calculated one from the Alexandria database"}, "values": {"plasma_frequency_eV": 3.92, "rms_fermi_velocity_1e5_m_per_s": 4.19, "resistivity_times_mean_free_path_1e-16_ohm_m2": 14.5, "lowest_plasma_frequency_eV": 3.44, "highest_plasma_frequency_eV": 4.38, "resistivity_times_mean_free_path_along_best_axis_1e-16_ohm_m2": 11.4, "resistivity_times_mean_free_path_along_worst_axis_1e-16_ohm_m2": 17.9}, "ground_state": {"method": "r²SCAN", "program": "dft", "energy_above_hull_meV_per_atom": 0, "magnetic_order": "none"}, "notes_on_the_results": {"notes": ["The plasma frequency is 4.38 eV along a, 3.90 along c and 3.44 along b, with a root mean square of 3.92. On their own k-mesh, these sums have 0.70 states per eV and atom at the Fermi level.", "The resistivity times λ is 11.4 × 10⁻¹⁶ Ω m² along a, 15.7 along c and 17.9 along b, with a harmonic mean of 14.5."]}, "run_times": {"this_property": ["r²SCAN single point with band energies, 4 runs (5 atoms, 448 k-points): from 13 s (bands at 132 k-points) to 23 s (bands at 320 k-points) on 4 vCPUs (AMD EPYC), summing to 72 s.", "r²SCAN single point with band energies (5 atoms, 448 k-points, bands at 848 k-points): 13 s on 16 vCPUs (AMD EPYC).", "BoltzTraP2, band interpolation and Boltzmann transport, 3 runs (5 atoms, 6 bands): from 4 s (132 irreducible k-points) to 8 s (848 irreducible k-points) on 4 vCPUs (AMD EPYC), summing to 17 s.", "Together these used 9.4 vCPU-minutes."]}}